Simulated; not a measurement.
{"formula": "YAgAl3", "space_group": "I-4m2", "property": "plasma frequency and Fermi velocity", "method": {"name": "r²SCAN", "program": "The DFT code and BoltzTraP2 26.3.1", "known_error": "In our tests on 28 metals, its plasma frequencies missed the measured ones by 13% in the median and were mostly too high, most of all in the magnets Fe and FeSn, at 1.7 and 2.6 times the measured."}, "notes": ["BoltzTraP2 interpolated the bands from 187 irreducible k-points. The sums over the Fermi surface are at 300 K, without spin–orbit coupling. The plasma frequency is Drude's, unscreened. All electrons are taken to have one mean free path λ, which isn't calculated. Correlations that make electrons heavier are left out."], "caution": "The crystal's structure or ground state is in some doubt; see the notes after the results.", "structure": {"cell": {"a": 4.169, "c": 11.263}, "sites": [["Y", "2a", 0, 0, 0], ["Ag", "2c", 0, 0.5, 0.25], ["Al", "2d", 0, 0.5, 0.75], ["Al", "4e", 0, 0, 0.3896]], "relaxed_in": "r²SCAN", "starting_structure": "a calculated one from the Materials Project"}, "values": {"plasma_frequency_eV": 4.09, "rms_fermi_velocity_1e5_m_per_s": 7.78, "resistivity_times_mean_free_path_1e-16_ohm_m2": 24.3, "lowest_plasma_frequency_eV": 3.13, "highest_plasma_frequency_eV": 4.49, "resistivity_times_mean_free_path_along_best_axis_1e-16_ohm_m2": 21.5, "resistivity_times_mean_free_path_along_worst_axis_1e-16_ohm_m2": 33.2}, "ground_state": {"method": "r²SCAN", "program": "dft", "energy_above_hull_meV_per_atom": 28, "magnetic_order": "none"}, "notes_on_the_results": {"notes": ["The plasma frequency is 4.49 eV in the ab plane and 3.13 along c, with a root mean square of 4.09. On their own k-mesh, these sums have 0.21 states per eV and atom at the Fermi level.", "The resistivity times λ is 21.5 × 10⁻¹⁶ Ω m² in the ab plane and 33.2 along c, with a harmonic mean of 24.3.", "The remaining notes are on the crystal's structure and ground state.", "Another structure of this formula, one built by analogy with a form of CeAgAl₃, in space group I4mm, lies 22 meV per atom below the crystal."]}, "run_times": {"this_property": ["r²SCAN single point with band energies, 3 runs (5 atoms, 512 k-points): from 8 s (bands at 87 k-points) to 17 s (bands at 320 k-points) on 4 vCPUs (AMD EPYC), summing to 36 s.", "BoltzTraP2, band interpolation and Boltzmann transport, 2 runs (5 atoms, 2 bands): 10 s (87 irreducible k-points) and 11 s (187 irreducible k-points) on 4 vCPUs (AMD EPYC).", "Together these used 3.8 vCPU-minutes."]}}